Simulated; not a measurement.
{"material": "amorphous SiO₂/largely crystalline HfO₂ with an oxide layer of 75% Sr and 25% Y", "family": "dipole layers between amorphous silica and largely crystalline hafnia", "design": {"dopant": "Y", "codopant": "Sr", "share": 75}, "added_cations_1e14_per_cm2": {"Sr": 5.44, "Y": 1.81}, "method": "Learned potentials made this structure. NEP89 quenched the two films, and PET-MAD relaxed them, and then, with every mass set to 25 u, melted the middle of the stack at 5000 K, held it at 3200 K for 4.5 ps, cooled it to 1400 K in 9 ps and then to 100 K, and relaxed it. r²SCAN at 500 eV (PAW, Γ point, dipole correction) then relaxed it for up to 12 steps, towards 0.12 eV/Å. Atoms tagged 0 stayed where the potentials put them, and those tagged 2 moved as one body. The undoped stacks' and crystalline oxides' values were calculated beforehand in the DFT code, with the same PAW files. A threshold shift is the vacuum step of a blank, which is the same stack with a layer of HfO₂, less this stack's.", "check_against_measurements": "This method missed its check: for six elements, differences between mean shifts were 0.32 V off, where 0.25 was allowed and predicting no change gives 0.44. That supports a large change's direction, and not its size. The other quantities are unchecked. Measured with Sr alone, in other stacks: the most negative of five caps of unknown dose (Kirsch et al., Applied Physics Letters, 2008), whose shifts were 0.25 to 0.6 V in size (Sivasubramani et al., VLSI Symposium 2007). Measured with Y alone, in other stacks: −0.14 V for 0.1 nm of its oxide, and −0.22 V for 0.7 nm (Zheng et al., IEEE Transactions on Electron Devices, 2022).", "limits": "There is no silicon channel, gate metal or fixed charge, and the layer was put at the interface by hand. The potentials have no explicit long-range electrostatics. PET-MAD's energies favour large dipoles more than r²SCAN's do, so it probably exaggerates differences between layers. The slab's free faces can set its gap. The melt's height is fixed by an assumed volume for each oxide, which the added thickness mostly repeats.", "note": "This is one small glass. Its step scatters from glass to glass by 0.6 to 1.2 V, depending on the layer, so only the mean of many is a prediction. A state's shares are as the DFT code divides it among the atoms, and another division would give other shares.", "zero_of_the_shifts": "The blank only adds HfO₂ to HfO₂, which should shift nothing, yet its vacuum step lies 0.26 ± 0.05 V from that of the stack with no layer, for an unknown cause. So the zero of these shifts is unsure by about that much, and those from the blank were mostly more negative than the measured ones.", "threshold_shift_of_all_cells_V": {"mean": -1.021, "standard_error": 0.069, "cells": 126, "mean_from_the_stack_with_no_layer": -0.76}, "r2SCAN": {"vacuum_step_hafnia_less_silica_eV": 0.286, "slab_gap_eV": 3.798, "highest_filled_state_shares": {"Si": 0.03, "O": 0.94, "Hf": 0.01, "Sr": 0.01, "Y": 0.01}, "lowest_empty_state_shares": {"Si": 0.21, "O": 0.69, "Hf": 0.01, "Sr": 0.09, "Y": 0.01}, "threshold_shift_V": -1.659, "largest_force_left_eV_per_angstrom": 0.108, "dopants": {"Sr": {"effective_coordination_number": 4.95, "oxygen_bond_angstrom": 2.527, "share_of_its_oxygens_on_Si": 0.6, "share_of_its_oxygens_on_Hf": 0.44}, "Y": {"effective_coordination_number": 5.37, "oxygen_bond_angstrom": 2.263, "share_of_its_oxygens_on_Si": 0.45, "share_of_its_oxygens_on_Hf": 0.55}}, "Si_O_Si_bridges": 41, "oxygens_on_one_Si": 14, "O_O_bonds": 0}, "structure_from_the_learned_potentials": {"cell_angstrom": [10.5, 10.5, 29.0], "elements": "Si Si Si O Si O Si O O O O Si Si Si Si O O Si O Si Si O O Si O Si O O Si O O Si O Si O Si Si O Si Si Si O O O O O O O O Si O O O O Si O O O O O O O O O O O O O O O O O O Hf Hf O O O O O O O O O Hf O O O O O O O O Hf O O O Hf O Hf O O Hf O Hf Hf Hf O O O Hf O O Hf Hf O O Hf O O Hf Hf O O O Hf Hf O O Hf Hf O Hf O O O O Hf Hf O O Hf O O O O Sr Sr O Sr O O O O Y Sr O Y O Sr Sr", "tags": "10111100011101110101110110100110100001000111000001010100100100000101011121111211211122212221211122121122112222222211222211212111121121211212122111111111111111111", "positions_angstrom": [[0.869, 9.199, 11.368], [4.583, 10.281, 6.122], [0.3, 3.438, 15.508], [9.439, 2.288, 11.817], [9.053, 9.228, 13.165], [8.345, 3.826, 10.088], [7.96, 3.932, 8.507], [3.571, 0.845, 5.364], [2.392, 4.998, 7.626], [4.748, 2.652, 11.713], [5.747, 6.983, 9.626], [0.65, 4.915, 18.079], [2.43, 1.911, 5.881], [5.696, 1.351, 12.168], [4.248, 3.342, 10.294], [2.999, 0.788, 9.903], [4.439, 0.126, 7.724], [4.515, 6.343, 10.544], [9.932, 1.533, 7.38], [8.002, 3.09, 11.569], [9.414, 0.743, 11.255], [2.493, 9.227, 11.487], [4.771, 2.489, 8.902], [3.276, 0.176, 11.435], [7.521, 4.099, 12.662], [3.667, 1.329, 8.526], [3.088, 6.539, 9.753], [2.744, 3.464, 5.452], [8.448, 7.494, 6.678], [2.845, 6.778, 17.366], [4.916, 0.05, 11.531], [3.612, 7.319, 6.409], [0.095, 8.654, 12.685], [7.721, 10.218, 5.94], [0.664, 5.128, 5.76], [2.115, 6.365, 8.457], [6.062, 6.389, 8.147], [8.522, 10.022, 11.793], [2.249, 4.91, 6.001], [8.604, 1.15, 8.234], [9.87, 1.815, 5.776], [4.961, 4.773, 10.279], [1.038, 3.293, 14.08], [8.904, 6.646, 10.342], [9.361, 3.34, 5.439], [0.924, 1.578, 5.311], [7.606, 2.42, 8.049], [9.434, 7.773, 7.956], [8.337, 8.736, 5.638], [9.97, 7.277, 9.408], [4.711, 6.505, 7.287], [7.04, 1.779, 11.33], [7.852, 10.403, 7.553], [0.471, 0.297, 11.322], [9.651, 4.77, 6.182], [9.295, 4.494, 7.755], [0.63, 6.116, 9.038], [6.132, 10.405, 5.595], [3.072, 6.178, 5.352], [0.553, 1.975, 16.229], [4.128, 8.732, 5.822], [7.008, 7.414, 7.372], [8.808, 6.131, 5.848], [6.715, 4.896, 8.137], [2.352, 7.602, 7.418], [2.765, 1.029, 12.699], [8.712, 0.802, 5.197], [0.387, 8.486, 10.011], [2.51, 1.845, 7.508], [9.142, 0.929, 9.679], [9.28, 10.384, 14.238], [2.677, 3.53, 10.617], [8.649, 1.684, 23.73], [5.83, 4.951, 18.369], [5.838, 8.704, 18.14], [1.982, 4.907, 19.09], [4.533, 8.706, 20.04], [8.619, 3.434, 21.775], [1.32, 4.448, 16.571], [9.904, 1.64, 20.097], [0.965, 8.67, 23.803], [2.021, 1.77, 19.534], [5.404, 5.046, 16.364], [3.646, 2.532, 15.329], [4.774, 5.172, 22.26], [8.653, 8.676, 23.739], [8.616, 10.423, 21.783], [5.133, 6.853, 18.425], [5.894, 3.425, 21.963], [3.404, 1.676, 23.742], [8.622, 6.934, 21.774], [3.413, 5.077, 14.392], [0.649, 6.928, 21.974], [3.129, 10.375, 19.509], [4.389, 3.35, 18.095], [9.848, 5.126, 20.262], [3.405, 8.667, 23.73], [7.363, 6.925, 23.356], [6.798, 10.246, 18.967], [10.029, 5.18, 22.261], [1.802, 0.003, 17.835], [9.321, 3.949, 15.541], [7.358, 3.429, 23.356], [3.37, 6.905, 21.782], [8.954, 6.871, 19.508], [8.602, 0.028, 19.719], [10.029, 8.675, 22.273], [3.364, 10.429, 21.785], [3.365, 3.416, 21.776], [3.403, 5.163, 23.736], [10.03, 1.677, 22.268], [0.963, 1.678, 23.798], [0.96, 5.178, 23.794], [7.361, 10.427, 23.364], [1.916, 8.588, 17.008], [2.16, 8.526, 19.242], [0.642, 3.427, 21.977], [2.114, 10.423, 23.373], [6.214, 8.673, 23.787], [0.643, 10.425, 21.99], [8.57, 3.544, 19.637], [0.442, 1.457, 18.16], [6.208, 5.176, 23.785], [7.436, 1.841, 19.96], [8.65, 5.184, 23.727], [3.516, 4.307, 16.155], [5.988, 1.616, 18.526], [0.332, 8.671, 16.028], [4.532, 1.662, 20.126], [2.113, 6.919, 23.367], [3.214, 3.335, 19.747], [10.329, 6.301, 18.065], [4.773, 1.677, 22.266], [9.601, 8.72, 20.151], [6.211, 1.682, 23.789], [3.077, 9.28, 15.494], [7.697, 7.861, 18.263], [4.781, 8.671, 22.263], [3.357, 6.918, 19.402], [5.889, 10.426, 21.979], [7.124, 3.39, 18.075], [2.113, 3.423, 23.365], [5.895, 6.922, 21.965], [7.47, 5.37, 19.523], [8.08, 8.062, 13.618], [5.824, 1.271, 13.746], [4.445, 7.291, 14.629], [7.326, 6.472, 12.006], [4.731, 6.774, 12.048], [8.515, 9.081, 16.155], [5.835, 8.887, 16.173], [9.423, 0.229, 17.921], [10.245, 3.54, 18.332], [4.45, 10.497, 18.006], [4.739, 0.388, 15.604], [1.1, 0.206, 14.55], [6.338, 1.338, 16.603], [2.952, 3.21, 13.224], [4.493, 5.062, 20.081], [7.158, 3.203, 15.237], [0.551, 3.556, 9.699]]}, "structure_after_r2SCAN": {"cell_angstrom": [10.5, 10.5, 29.0], "elements": "Si Si Si O Si O Si O O O O Si Si Si Si O O Si O Si Si O O Si O Si O O Si O O Si O Si O Si Si O Si Si Si O O O O O O O O Si O O O O Si O O O O O O O O O O O O O O O O O O Hf Hf O O O O O O O O O Hf O O O O O O O O Hf O O O Hf O Hf O O Hf O Hf Hf Hf O O O Hf O O Hf Hf O O Hf O O Hf Hf O O O Hf Hf O O Hf Hf O Hf O O O O Hf Hf O O Hf O O O O Sr Sr O Sr O O O O Y Sr O Y O Sr Sr", "tags": "10111100011101110101110110100110100001000111000001010100100100000101011121111211211122212221211122121122112222222211222211212111121121211212122111111111111111111", "positions_angstrom": [[0.94, 9.156, 11.271], [4.583, 10.281, 6.122], [0.394, 3.337, 15.274], [9.447, 2.224, 11.794], [9.145, 9.126, 13.026], [8.357, 3.814, 10.083], [7.96, 3.932, 8.507], [3.571, 0.845, 5.364], [2.392, 4.998, 7.626], [4.817, 2.57, 11.631], [5.747, 6.983, 9.617], [0.781, 4.768, 17.841], [2.43, 1.911, 5.881], [5.755, 1.242, 12.022], [4.279, 3.332, 10.278], [2.991, 0.759, 9.872], [4.439, 0.126, 7.724], [4.522, 6.342, 10.54], [9.932, 1.533, 7.38], [8.008, 3.006, 11.52], [9.473, 0.68, 11.218], [2.56, 9.137, 11.342], [4.771, 2.489, 8.902], [3.354, 0.071, 11.341], [7.495, 3.989, 12.619], [3.667, 1.329, 8.526], [3.092, 6.517, 9.75], [2.744, 3.464, 5.452], [8.448, 7.494, 6.678], [3.006, 6.588, 17.087], [4.993, -0.038, 11.333], [3.612, 7.319, 6.409], [0.184, 8.552, 12.566], [7.721, 10.218, 5.94], [0.664, 5.128, 5.76], [2.115, 6.365, 8.457], [6.062, 6.389, 8.147], [8.595, 9.904, 11.649], [2.249, 4.91, 6.001], [8.604, 1.15, 8.234], [9.87, 1.815, 5.776], [4.978, 4.769, 10.296], [1.071, 3.211, 13.815], [8.934, 6.621, 10.338], [9.361, 3.34, 5.439], [0.924, 1.578, 5.311], [7.606, 2.42, 8.049], [9.434, 7.773, 7.956], [8.337, 8.736, 5.638], [9.981, 7.266, 9.391], [4.711, 6.505, 7.287], [7.085, 1.696, 11.178], [7.852, 10.403, 7.553], [0.539, 0.258, 11.298], [9.651, 4.77, 6.182], [9.295, 4.494, 7.755], [0.632, 6.102, 9.031], [6.132, 10.405, 5.595], [3.072, 6.178, 5.352], [0.669, 1.866, 15.977], [4.128, 8.732, 5.822], [7.008, 7.414, 7.372], [8.808, 6.131, 5.848], [6.715, 4.896, 8.137], [2.352, 7.602, 7.418], [2.911, 0.866, 12.656], [8.712, 0.802, 5.197], [0.421, 8.489, 9.91], [2.51, 1.845, 7.508], [9.218, 0.93, 9.648], [9.376, 10.32, 14.056], [2.713, 3.496, 10.611], [8.804, 1.524, 23.456], [5.993, 4.814, 18.137], [5.96, 8.559, 17.918], [2.135, 4.727, 18.817], [4.666, 8.557, 19.766], [8.774, 3.275, 21.502], [1.432, 4.32, 16.321], [10.064, 1.477, 19.82], [1.119, 8.51, 23.53], [2.174, 1.614, 19.23], [5.546, 4.92, 16.138], [3.71, 2.394, 15.194], [4.928, 5.013, 21.986], [8.807, 8.517, 23.466], [8.771, 10.264, 21.51], [5.28, 6.7, 18.185], [6.048, 3.266, 21.69], [3.558, 1.517, 23.468], [8.776, 6.775, 21.5], [3.533, 4.916, 14.234], [0.804, 6.769, 21.701], [3.246, 10.21, 19.246], [4.546, 3.208, 17.84], [10.018, 4.974, 19.974], [3.559, 8.508, 23.456], [7.518, 6.766, 23.082], [6.95, 10.092, 18.706], [10.184, 5.021, 21.987], [1.889, -0.197, 17.584], [9.426, 3.869, 15.339], [7.512, 3.27, 23.082], [3.524, 6.746, 21.508], [9.109, 6.73, 19.251], [8.753, -0.128, 19.454], [10.184, 8.516, 21.999], [3.518, 10.27, 21.511], [3.519, 3.257, 21.502], [3.557, 5.004, 23.462], [10.184, 1.518, 21.994], [1.117, 1.519, 23.524], [1.114, 5.018, 23.52], [7.515, 10.268, 23.09], [1.964, 8.371, 16.792], [2.298, 8.333, 18.996], [0.796, 3.268, 21.704], [2.268, 10.264, 23.1], [6.368, 8.514, 23.514], [0.797, 10.266, 21.716], [8.721, 3.388, 19.375], [0.571, 1.304, 17.898], [6.363, 5.017, 23.512], [7.592, 1.682, 19.705], [8.804, 5.025, 23.453], [3.634, 4.185, 16.01], [6.137, 1.461, 18.29], [0.411, 8.489, 15.768], [4.675, 1.51, 19.86], [2.267, 6.76, 23.093], [3.364, 3.164, 19.494], [10.513, 6.188, 17.811], [4.927, 1.518, 21.992], [9.765, 8.57, 19.872], [6.365, 1.523, 23.515], [3.158, 9.105, 15.328], [7.818, 7.693, 18.032], [4.935, 8.512, 21.99], [3.512, 6.745, 19.156], [6.043, 10.267, 21.706], [7.268, 3.232, 17.822], [2.268, 3.264, 23.091], [6.05, 6.762, 21.691], [7.634, 5.215, 19.272], [8.19, 7.962, 13.51], [5.92, 1.121, 13.583], [4.521, 7.133, 14.591], [7.331, 6.38, 11.983], [4.755, 6.79, 12.03], [8.592, 8.964, 15.956], [5.943, 8.745, 15.956], [9.545, 0.094, 17.643], [10.379, 3.393, 18.071], [4.571, 10.356, 17.764], [4.82, 0.227, 15.412], [1.213, 0.038, 14.417], [6.462, 1.154, 16.371], [3.038, 3.088, 13.137], [4.643, 4.898, 19.815], [7.274, 3.063, 15.104], [0.511, 3.596, 9.899]]}, "run_times": ["melt and quench of 2 cells with the learned potential PET-MAD, 64 runs (161 atoms): 2,506 to 7,075 s each on 4 vCPUs (AMD EPYC, Intel Xeon).", "r²SCAN relaxation, 128 runs (161 atoms): 135 to 1,122 s each on 16 vCPUs (AMD EPYC, Intel Xeon).", "HSE06 single point, 4 runs (161 atoms): 545 to 1,214 s each on 16 vCPUs (AMD EPYC, Intel Xeon)."]}